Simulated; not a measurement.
{"formula": "Sr3Rh4Sn4", "space_group": "I-43m", "property": "plasma frequency and Fermi velocity", "method": {"name": "r²SCAN", "program": "The DFT code and BoltzTraP2 26.3.1", "known_error": "In our tests on 28 metals, its plasma frequencies missed the measured ones by 13% in the median and were mostly too high, most of all in the magnets Fe and FeSn, at 1.7 and 2.6 times the measured."}, "notes": ["BoltzTraP2 interpolated the bands from 84 irreducible k-points. The sums over the Fermi surface are at 300 K, without spin–orbit coupling. The plasma frequency is Drude's, unscreened. All electrons are taken to have one mean free path λ, which isn't calculated. Correlations that make electrons heavier are left out."], "structure": {"cell": {"a": 8.111}, "sites": [["Sr", "6b", 0, 0.5, 0.5], ["Rh", "8c", 0.1267, 0.1267, 0.1267], ["Sn", "8c", 0.3097, 0.3097, 0.3097]], "relaxed_in": "r²SCAN", "starting_structure": "a calculated one, made by putting other elements into a structure from the Materials Project or the Crystallography Open Database and relaxing it with the learned potential PET-OMat"}, "values": {"plasma_frequency_eV": 2.28, "rms_fermi_velocity_1e5_m_per_s": 3.28, "resistivity_times_mean_free_path_1e-16_ohm_m2": 33.4}, "ground_state": {"method": "r²SCAN", "program": "dft", "energy_above_hull_meV_per_atom": 0, "magnetic_order": "none"}, "notes_on_the_results": {"notes": ["On their own k-mesh, these sums have 0.45 states per eV and atom at the Fermi level."]}, "run_times": {"this_property": ["r²SCAN single point with band energies, 2 runs (11 atoms, 6×6×6 k-mesh): 20 s (bands at 20 k-points) and 30 s (bands at 47 k-points) on 4 vCPUs (AMD EPYC).", "r²SCAN single point with band energies, 3 runs (11 atoms, 6×6×6 k-mesh): from 17 s (bands at 84 k-points) to 51 s (bands at 320 k-points) on 16 vCPUs (AMD EPYC), summing to 1.9 min.", "BoltzTraP2, band interpolation and Boltzmann transport, 3 runs (11 atoms, 3 bands): from 2 s (20 irreducible k-points) to 2 s (84 irreducible k-points) on 4 vCPUs (AMD EPYC), summing to 6 s.", "Together these used 34 vCPU-minutes."]}}